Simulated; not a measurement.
{"formula": "Be4B", "space_group": "P4/nmm", "property": "the elastic constants, and the bulk, shear and Young's moduli", "method": {"name": "small strains, starting from the crystal as relaxed in rev-vdW-DF2", "program": "VASP 6.6.1", "run_in": "rev-vdW-DF2", "as_run": ["VASP strained the relaxed crystal, in rev-vdW-DF2."], "in_general": "The cell is strained slightly along each independent direction, its atoms are relaxed, and the elastic constants are read from the stresses, in the ground state's own method and magnetic order. The moduli are Hill's means for a dense polycrystal at 0 K. They say how a perfect crystal gives at first, and nothing of when it yields or breaks. Our DFT code, VASP or ABINIT gives the forces and stresses, and our own scripts fit the constants to them. Outside our DFT code they also relax the atoms, and they correct VASP's stress for its cutoff."}, "notes": ["VASP strained the relaxed crystal, in rev-vdW-DF2."], "values": {"bulk_modulus_in_GPa": 139, "shear_modulus_in_GPa": 150, "Young's_modulus_in_GPa": 331}, "structure": {"origin_choice": 2, "cell": {"a": 3.34, "c": 7.001}, "sites": [["Be", "2a", 0.75, 0.25, 0], ["Be", "2c", 0.25, 0.25, 0.4812], ["Be", "4f", 0.75, 0.25, 0.3046], ["B", "2c", 0.25, 0.25, 0.1688]], "relaxed_in": "rev-vdW-DF2", "starting_structure": "a measured one from the Crystallography Open Database"}, "notes_on_the_results": {"notes": ["Elastic constants in GPa (atoms relaxed under strains of about 2%, x along a and y in the plane of a and b): C₁₁ = 372, C₁₂ = −13.0, C₁₃ = 57.7, C₃₃ = 305, C₄₄ = 173, C₆₆ = 106.", "A polycrystal, by Hill's mean: bulk modulus 139 GPa, shear modulus 150 GPa, Young's modulus 331 GPa, Poisson's ratio 0.10."]}, "run_times": {"this_calculation": ["The learned potential PET-OMat, finite-difference Hessian to precondition DFT's relaxation, 4 runs (10 atoms): 13 to 14 s each on 4 vCPUs (AMD EPYC), summing to 55 s.", "VASP, rev-vdW-DF2 relaxation in a fixed cell for the elastic constants, 4 runs (10 atoms, 2,312 k-points, 3 steps): 2.8 to 6.2 min each on 16 vCPUs (AMD EPYC), summing to 18 min.", "Together these used 4.9 vCPU-hours."]}}